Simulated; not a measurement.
{"formula": "AgScTe2", "space_group": "P-42_1m", "property": "Bader charges", "method": {"name": "r²SCAN+rVV10, with Bader's analysis of the density", "program": "our DFT code", "known_error": "In our tests on over 100 crystals, our DFT code's and VASP's mean charges of an element differed by 0.01 e in the median, and by about 0.3 e at most, in perchlorates, where our DFT code's match a calculation with all the electrons."}, "notes": ["A Bader charge is not an oxidation state: in a salt it's usually smaller, and in an alloy it also counts how the atoms share the space.", "Our own script averages the atoms' charges, and gives any maximum of the density on a bond between two like atoms of a non-metal or metalloid to those atoms.", "The values leave out spin–orbit coupling.", "The remaining notes are on the crystal's structure and ground state.", "r²SCAN+rVV10 puts Cu's and Ag's filled d levels too high, so such a compound's gap is typically 0.6 to 1.1 eV too narrow, and can close."], "caution": "The crystal's structure or ground state is in some doubt; see the notes after the results.", "values": {"mean_charges_e": {"Ag": 0.11, "Sc": 1.7, "Te": -0.9}, "mean_basin_volumes_Å3": {"Ag": 21.6, "Sc": 12.0, "Te": 36.0}}, "structure": {"cell": {"a": 6.884, "c": 4.455}, "sites": [["Ag", "2a", 0, 0, 0], ["Sc", "2c", 0, 0.5, 0.1934], ["Te", "4e", 0.2005, 0.7005, 0.7058]], "relaxed_in": "r²SCAN+rVV10", "starting_structure": "a calculated one, made by putting other elements into a structure from the Materials Project or the Crystallography Open Database and relaxing it with the learned potential PET-OMat"}, "ground_state": {"method": "r²SCAN+rVV10", "program": "our DFT code", "energy_above_hull_meV_per_atom": 18, "magnetic_order": "none"}, "notes_on_the_results": {"notes": ["The remaining notes are on the crystal's structure and ground state.", "Another structure of this formula, one built by analogy with a form of AgScSe₂, in space group P-3m1, lies 14 meV per atom below the crystal."]}, "run_times": {"this_property": ["Our DFT code, r²SCAN+rVV10 single point with Bader charges (8 atoms, 180 k-points): 20 s on 4 vCPUs (AMD EPYC)."]}}